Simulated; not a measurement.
{"formula": "WAl2", "space_group": "P6_422", "property": "plasma frequency and Fermi velocity", "method": {"name": "r²SCAN", "program": "The DFT code and BoltzTraP2 26.3.1", "known_error": "In our tests on 28 metals, its plasma frequencies missed the measured ones by 13% in the median and were mostly too high, most of all in the magnets Fe and FeSn, at 1.7 and 2.6 times the measured."}, "notes": ["BoltzTraP2 interpolated the bands from 750 irreducible k-points. The sums over the Fermi surface are at 300 K, without spin–orbit coupling. The plasma frequency is Drude's, unscreened. All electrons are taken to have one mean free path λ, which isn't calculated. Correlations that make electrons heavier are left out.", "The remaining notes are on the crystal's structure and ground state.", "A real form can lie above another if it is made at high pressure or temperature. DFT can also misrank two forms, as r²SCAN puts rutile above anatase, and hcp Co above bcc."], "structure": {"cell": {"a": 4.834, "c": 6.757}, "sites": [["W", "3c", 0.5, 0, 0], ["Al", "6i", 0.1685, 0.337, 0]], "relaxed_in": "r²SCAN", "starting_structure": "a calculated one from the Materials Project"}, "values": {"plasma_frequency_eV": 2.69, "rms_fermi_velocity_1e5_m_per_s": 2.4, "resistivity_times_mean_free_path_1e-16_ohm_m2": 18.4, "lowest_plasma_frequency_eV": 2.61, "highest_plasma_frequency_eV": 2.73, "resistivity_times_mean_free_path_along_best_axis_1e-16_ohm_m2": 16.8, "resistivity_times_mean_free_path_along_worst_axis_1e-16_ohm_m2": 23.0}, "ground_state": {"method": "r²SCAN", "program": "dft", "energy_above_hull_meV_per_atom": 162, "magnetic_order": "none"}, "notes_on_the_results": {"notes": ["The plasma frequency is 2.73 eV in the ab plane and 2.61 along c, with a root mean square of 2.69.", "The resistivity times λ is 16.8 × 10⁻¹⁶ Ω m² in the ab plane and 23.0 along c, with a harmonic mean of 18.4.", "The remaining notes are on the crystal's structure and ground state.", "Another structure of this formula, one from Alexandria in space group Cmcm, lies 109 meV per atom below the crystal."]}, "run_times": {"this_property": ["r²SCAN single point with band energies, 2 runs (9 atoms, 384 k-points): 10 s (bands at 56 k-points) and 15 s (bands at 144 k-points) on 4 vCPUs (AMD EPYC).", "r²SCAN single point with band energies, 5 runs (9 atoms, 384 k-points): from 7 s (bands at 320 k-points) to 26 s (bands at 750 k-points) on 16 vCPUs, summing to 65 s.", "BoltzTraP2, band interpolation and Boltzmann transport, 4 runs (9 atoms, 5 bands): from 3 s (144 irreducible k-points) to 8 s (750 irreducible k-points) on 4 vCPUs (Intel Xeon), summing to 20 s.", "Together these used 20 vCPU-minutes."]}}